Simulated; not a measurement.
{"material": "amorphous SiO₂/largely crystalline HfO₂ with an oxide layer of Ta, at 3.6×10¹⁴ cations/cm²", "family": "thinner and thicker dipole layers between amorphous silica and largely crystalline hafnia", "design": {"dopant": "Ta", "codopant": null, "share": 50, "cations": 4}, "added_cations_1e14_per_cm2": {"Ta": 3.63}, "method": "Learned potentials made this structure. NEP89 quenched the two films, and PET-MAD relaxed them, and then, with every mass set to 25 u, melted the middle of the stack at 5000 K, held it at 3200 K for 4.5 ps, cooled it to 1400 K in 9 ps and then to 100 K, and relaxed it. r²SCAN at 500 eV (PAW, Γ point, dipole correction) then relaxed it for up to 12 steps, towards 0.12 eV/Å. Atoms tagged 0 stayed where the potentials put them, and those tagged 2 moved as one body. The undoped stacks' and crystalline oxides' values were calculated beforehand in the DFT code, with the same PAW files. A threshold shift is the vacuum step of a blank, which is the same stack with a layer of HfO₂, less this stack's. The blank's layer has as many cations as this one. What HSE06 adds to the blank is taken from a blank with eight. No cell was tested for whether bonds still join the silica to the hafnia.", "check_against_measurements": "At this dose the method failed its check. With La, Al and Y, mean shifts from the blank were 0.165 V off, where predicting no shift gives 0.166, though the three came out in the measured order. From the stack with no layer, which wasn't the check's zero, they were 0.05 V off. The measured values were interpolated or scaled from other doses, and the other elements and quantities are unchecked at this one. Measured with Ta alone, in other stacks: about +0.1 V from a cap of unknown dose (Sato et al., VLSI Symposium 2008).", "limits": "There is no silicon channel, gate metal or fixed charge, and the layer was put at the interface by hand. The potentials have no explicit long-range electrostatics. PET-MAD's energies favour large dipoles more than r²SCAN's do, so it probably exaggerates differences between layers. The slab's free faces can set its gap. The melt's height is fixed by an assumed volume for each oxide, which the added thickness mostly repeats.", "note": "This is one small glass. Its step scatters from glass to glass by 0.6 to 1.2 V, depending on the layer, so only the mean of many is a prediction. A state's shares are as the DFT code divides it among the atoms, and another division would give other shares.", "zero_of_the_shifts": "The blank only adds HfO₂ to HfO₂, which should shift nothing, yet its vacuum step lies 0.21 ± 0.05 V from that of the stack with no layer, for an unknown cause. So the zero of these shifts is unsure by about that much, and those from the blank were mostly more negative than the measured ones.", "threshold_shift_of_all_cells_V": {"mean": -0.264, "standard_error": 0.068, "cells": 128, "mean_from_the_stack_with_no_layer": -0.051}, "r2SCAN": {"vacuum_step_hafnia_less_silica_eV": -0.937, "slab_gap_eV": 3.221, "highest_filled_state_shares": {"Si": 0.0, "O": 0.95, "Hf": 0.05, "Ta": 0.0}, "lowest_empty_state_shares": {"Si": 0.01, "O": 0.36, "Hf": 0.07, "Ta": 0.56}, "threshold_shift_V": -0.295, "largest_force_left_eV_per_angstrom": 0.105, "dopants": {"Ta": {"effective_coordination_number": 4.83, "oxygen_bond_angstrom": 1.945, "share_of_its_oxygens_on_Si": 0.21, "share_of_its_oxygens_on_Hf": 0.95}}, "Si_O_Si_bridges": 42, "oxygens_on_one_Si": 12, "O_O_bonds": 0}, "structure_from_the_learned_potentials": {"cell_angstrom": [10.5, 10.5, 28.0], "elements": "Si Si O O Si O Si O Si Si O O O O O O Si O O Si O O Si O O O O O Si O O O O Si O O Si Si O O Si O Si Si O O Si Si O O O O O O Si O O O O O O O Si O O Si O Si Si O O Si O O O Hf Hf O Hf Hf O Hf Hf O O O O O O Hf O O O O O O O O O Hf Hf O O O Hf Hf O O O Hf O O O O Hf O Hf O O Hf Hf O Hf Hf Hf Hf O O O O O Hf O Hf O O O O O Hf O O O Hf Ta O O O O O Ta O Ta Ta O O O O", "tags": "10101111000111100010000110110000000110011110001110101001110001100001000111221222111212212211122122212112111212222121112212112121112222112121112211111111111111", "positions_angstrom": [[3.449, 5.906, 13.821], [3.743, 7.962, 6.069], [9.976, 7.541, 13.192], [6.683, 7.696, 7.964], [8.91, 7.233, 11.983], [1.252, 7.786, 9.399], [10.194, 2.395, 12.105], [2.718, 5.618, 9.13], [7.82, 4.75, 7.122], [2.595, 2.684, 7.399], [5.491, 1.182, 6.236], [3.459, 5.121, 12.429], [5.303, 8.775, 12.228], [3.86, 0.527, 13.536], [6.303, 9.616, 9.917], [7.615, 5.301, 8.641], [2.109, 6.927, 8.379], [10.08, 1.79, 8.235], [6.15, 6.956, 10.349], [6.416, 6.373, 8.849], [4.412, 10.348, 8.198], [3.906, 3.559, 7.718], [4.159, 0.345, 6.661], [10.096, 0.761, 12.143], [6.463, 0.844, 12.202], [9.396, 4.462, 6.959], [3.361, 2.533, 12.053], [4.304, 0.654, 10.638], [6.806, 7.455, 6.353], [1.114, 6.364, 7.247], [6.284, 1.548, 8.732], [2.072, 2.208, 8.835], [2.573, 7.153, 5.217], [4.028, 4.717, 8.839], [5.128, 5.672, 8.186], [0.273, 2.787, 10.637], [10.15, 7.995, 9.548], [6.64, 1.864, 7.167], [7.368, 5.939, 6.097], [8.074, 5.951, 12.574], [3.115, 5.598, 16.581], [2.338, 7.028, 13.865], [0.566, 10.308, 11.266], [9.496, 8.738, 6.425], [3.752, 9.564, 5.769], [1.523, 3.654, 6.725], [3.401, 0.907, 11.952], [0.649, 1.837, 9.391], [4.522, 4.073, 10.236], [0.493, 5.216, 5.03], [7.807, 8.421, 11.778], [6.892, 3.44, 6.89], [3.217, 4.893, 15.1], [9.544, 8.254, 7.986], [1.056, 6.641, 5.655], [9.396, 6.83, 10.424], [0.832, 0.305, 9.773], [2.042, 0.0, 11.953], [3.296, 7.754, 7.634], [2.926, 1.389, 6.508], [8.011, 1.134, 6.769], [3.151, 4.533, 17.763], [4.254, 3.864, 11.802], [10.473, 7.84, 5.472], [5.292, 7.533, 5.737], [9.605, 1.288, 6.741], [10.063, 10.273, 6.36], [5.364, 0.331, 9.421], [0.107, 3.94, 6.021], [7.954, 8.522, 5.882], [10.096, 2.412, 5.633], [6.35, 8.446, 11.051], [0.568, 3.646, 17.167], [8.611, 2.764, 18.143], [1.886, 3.985, 21.154], [8.605, 0.484, 22.535], [7.226, 2.393, 16.493], [4.604, 7.49, 20.96], [3.359, 0.486, 22.545], [6.02, 2.236, 21.435], [6.878, 8.791, 14.643], [1.758, 1.953, 17.714], [7.068, 2.429, 13.129], [9.856, 3.988, 20.949], [0.569, 2.414, 19.352], [9.855, 0.487, 20.953], [4.655, 2.24, 22.911], [5.471, 9.316, 19.347], [4.604, 0.49, 20.957], [0.772, 5.736, 21.435], [8.755, 5.514, 18.281], [7.259, 6.474, 15.637], [7.19, 3.77, 14.761], [9.853, 7.488, 20.95], [1.885, 7.488, 21.155], [6.678, 1.26, 14.741], [9.903, 2.239, 22.909], [7.463, 9.237, 22.959], [7.462, 5.732, 22.964], [0.576, 7.17, 14.805], [6.019, 9.236, 21.437], [1.521, 9.318, 15.145], [4.414, 9.28, 15.253], [2.212, 2.237, 22.971], [9.677, 10.45, 18.864], [5.806, 10.154, 13.63], [1.776, 6.515, 16.577], [2.213, 9.237, 22.97], [0.608, 9.172, 19.305], [3.357, 7.487, 22.547], [7.134, 0.486, 21.144], [4.605, 3.994, 20.96], [1.884, 0.487, 21.157], [4.378, 6.631, 16.756], [0.772, 2.236, 21.439], [6.338, 0.807, 17.317], [6.834, 5.457, 13.945], [5.608, 5.725, 19.283], [9.904, 9.233, 22.91], [8.608, 7.483, 22.536], [8.261, 7.223, 17.396], [7.461, 2.234, 22.958], [4.922, 0.653, 18.661], [4.784, 7.51, 18.825], [0.771, 9.236, 21.438], [1.031, 7.37, 18.349], [7.135, 3.986, 21.145], [5.01, 6.49, 14.117], [5.91, 2.249, 19.407], [2.89, 7.807, 18.613], [7.131, 7.484, 21.151], [3.357, 3.986, 22.546], [9.903, 5.734, 22.906], [8.608, 3.984, 22.534], [0.673, 5.642, 19.26], [3.233, 0.27, 17.134], [4.654, 5.737, 22.921], [5.878, 3.647, 17.133], [2.211, 5.737, 22.966], [4.804, 3.866, 18.767], [8.56, 8.941, 18.392], [6.297, 8.028, 17.378], [4.656, 9.239, 22.916], [6.017, 5.734, 21.443], [0.322, 3.33, 15.132], [8.736, 2.987, 12.319], [1.862, 1.872, 15.556], [3.465, 2.164, 18.769], [9.265, 2.506, 15.436], [0.062, 5.172, 14.857], [9.875, 3.993, 18.755], [5.703, 3.88, 12.599], [5.64, 7.81, 15.628], [2.792, 0.053, 15.312], [10.074, 7.576, 16.651], [0.669, 2.9, 13.293], [0.324, 0.592, 17.466], [10.216, 9.002, 10.88]]}, "structure_after_r2SCAN": {"cell_angstrom": [10.5, 10.5, 28.0], "elements": "Si Si O O Si O Si O Si Si O O O O O O Si O O Si O O Si O O O O O Si O O O O Si O O Si Si O O Si O Si Si O O Si Si O O O O O O Si O O O O O O O Si O O Si O Si Si O O Si O O O Hf Hf O Hf Hf O Hf Hf O O O O O O Hf O O O O O O O O O Hf Hf O O O Hf Hf O O O Hf O O O O Hf O Hf O O Hf Hf O Hf Hf Hf Hf O O O O O Hf O Hf O O O O O Hf O O O Hf Ta O O O O O Ta O Ta Ta O O O O", "tags": "10101111000111100010000110110000000110011110001110101001110001100001000111221222111212212211122122212112111212222121112212112121112222112121112211111111111111", "positions_angstrom": [[3.373, 5.799, 13.744], [3.743, 7.962, 6.069], [9.921, 7.442, 13.131], [6.683, 7.696, 7.964], [8.845, 7.148, 11.94], [1.237, 7.766, 9.405], [10.161, 2.364, 12.056], [2.72, 5.619, 9.13], [7.82, 4.75, 7.122], [2.595, 2.684, 7.399], [5.491, 1.182, 6.236], [3.365, 5.042, 12.338], [5.241, 8.725, 12.174], [3.831, 0.486, 13.496], [6.304, 9.593, 9.892], [7.615, 5.301, 8.641], [2.109, 6.927, 8.379], [10.08, 1.79, 8.235], [6.12, 6.936, 10.338], [6.416, 6.373, 8.849], [4.412, 10.348, 8.198], [3.906, 3.559, 7.718], [4.159, 0.345, 6.661], [10.104, 0.731, 12.122], [6.43, 0.744, 12.142], [9.396, 4.462, 6.959], [3.26, 2.462, 11.981], [4.291, 0.613, 10.62], [6.806, 7.455, 6.353], [1.114, 6.364, 7.247], [6.284, 1.548, 8.732], [2.072, 2.208, 8.835], [2.573, 7.153, 5.217], [4.028, 4.717, 8.839], [5.128, 5.672, 8.186], [0.252, 2.772, 10.606], [10.132, 7.97, 9.537], [6.64, 1.864, 7.167], [7.368, 5.939, 6.097], [7.999, 5.86, 12.494], [3.037, 5.441, 16.479], [2.277, 6.932, 13.817], [0.55, 10.268, 11.236], [9.496, 8.738, 6.425], [3.752, 9.564, 5.769], [1.523, 3.654, 6.725], [3.36, 0.839, 11.916], [0.654, 1.821, 9.38], [4.512, 4.019, 10.208], [0.493, 5.216, 5.03], [7.768, 8.367, 11.767], [6.892, 3.44, 6.89], [3.125, 4.749, 14.99], [9.544, 8.254, 7.986], [1.056, 6.641, 5.655], [9.363, 6.799, 10.385], [0.861, 0.293, 9.761], [2.03, -0.113, 11.935], [3.296, 7.754, 7.634], [2.926, 1.389, 6.508], [8.011, 1.134, 6.769], [3.08, 4.354, 17.639], [4.176, 3.778, 11.755], [10.473, 7.84, 5.472], [5.292, 7.533, 5.737], [9.605, 1.288, 6.741], [10.063, 10.273, 6.36], [5.37, 0.32, 9.416], [0.107, 3.94, 6.021], [7.954, 8.522, 5.882], [10.096, 2.412, 5.633], [6.322, 8.424, 11.026], [0.486, 3.495, 17.091], [8.524, 2.604, 18.024], [1.764, 3.784, 21.04], [8.483, 0.283, 22.422], [7.15, 2.254, 16.399], [4.482, 7.289, 20.846], [3.236, 0.285, 22.431], [5.897, 2.035, 21.321], [6.808, 8.692, 14.591], [1.666, 1.792, 17.612], [7.03, 2.33, 13.053], [9.734, 3.787, 20.835], [0.456, 2.212, 19.238], [9.733, 0.286, 20.839], [4.532, 2.039, 22.798], [5.369, 9.128, 19.23], [4.482, 0.289, 20.843], [0.65, 5.535, 21.321], [8.685, 5.366, 18.173], [7.2, 6.361, 15.525], [7.139, 3.66, 14.686], [9.731, 7.286, 20.836], [1.763, 7.287, 21.041], [6.669, 1.142, 14.652], [9.781, 2.038, 22.796], [7.341, 9.036, 22.845], [7.34, 5.531, 22.85], [0.509, 7.062, 14.747], [5.897, 9.035, 21.323], [1.42, 9.204, 15.044], [4.321, 9.14, 15.143], [2.09, 2.036, 22.857], [9.604, 10.294, 18.741], [5.759, 10.079, 13.597], [1.692, 6.347, 16.501], [2.091, 9.036, 22.856], [0.5, 8.986, 19.195], [3.235, 7.286, 22.433], [7.012, 0.285, 21.03], [4.482, 3.793, 20.846], [1.762, 0.286, 21.043], [4.293, 6.479, 16.647], [0.65, 2.035, 21.325], [6.209, 0.663, 17.172], [6.76, 5.334, 13.859], [5.506, 5.532, 19.17], [9.782, 9.032, 22.796], [8.486, 7.282, 22.422], [8.179, 7.077, 17.285], [7.339, 2.033, 22.844], [4.825, 0.463, 18.536], [4.69, 7.318, 18.72], [0.649, 9.035, 21.324], [0.941, 7.185, 18.269], [7.013, 3.785, 21.031], [4.936, 6.363, 14.026], [5.811, 2.053, 19.292], [2.798, 7.613, 18.526], [7.009, 7.283, 21.038], [3.235, 3.785, 22.432], [9.781, 5.533, 22.793], [8.485, 3.783, 22.42], [0.6, 5.436, 19.157], [3.146, 0.1, 17.027], [4.532, 5.536, 22.807], [5.788, 3.489, 17.017], [2.089, 5.536, 22.852], [4.716, 3.674, 18.657], [8.46, 8.816, 18.253], [6.209, 7.863, 17.284], [4.534, 9.038, 22.802], [5.895, 5.533, 21.329], [0.262, 3.239, 15.063], [8.678, 2.912, 12.223], [1.785, 1.744, 15.458], [3.375, 1.983, 18.657], [9.212, 2.389, 15.319], [-0.036, 5.076, 14.807], [9.786, 3.83, 18.662], [5.606, 3.757, 12.575], [5.555, 7.689, 15.534], [2.705, -0.074, 15.21], [9.999, 7.437, 16.569], [0.638, 2.892, 13.22], [0.268, 0.405, 17.343], [10.159, 9.002, 10.829]]}, "run_times": ["melt and quench of 2 cells with the learned potential PET-MAD, 64 runs (158 atoms): 1,997 to 5,531 s each on 4 vCPUs (AMD EPYC, Intel Xeon).", "r²SCAN relaxation, 128 runs (158 atoms): 118 to 1,079 s each on 16 vCPUs (AMD EPYC, Intel Xeon).", "HSE06 single point, 4 runs (158 atoms): 459 to 984 s each on 16 vCPUs (AMD EPYC, Intel Xeon)."]}